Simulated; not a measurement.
{"formula": "Ba2ZrO4", "space_group": "I4/mmm", "property": "point defect", "of": {"defect": "interstitial O"}, "method": {"name": "r²SCAN supercell at one k-point, searched from several starting structures in PBEsol, corrected for its size, and set against HSE06's band edges", "program": "VASP 6.6.1, with our DFT code for the band edges and the permittivity, and pydefect 0.10.1 for the correction", "known_error": "This sort of defect wasn't checked systematically, but donors' levels deeper than 0.1 eV were 0.4 eV from measured ones on average, and anion vacancies' 0.6 eV; formation energies were 0.5 eV off for Schottky and Frenkel pairs, nearly all in halides, and a like calculation of neutral oxygen vacancies was 0.8 eV off."}, "notes": ["Charges from 0 to −2 were calculated, in a supercell of 63 atoms whose images lie 11.2 Å apart. There, at one mean-value k-point, away from Γ, VASP relaxed nine defect structures with PBEsol, and then, with r²SCAN, the best at each charge that the defect held. A relaxation stops, often at its first step in the second functional, once it is predicted to gain under 4 meV more in the first or 8 meV in the second, and that gain is counted. One that runs out of steps may have up to 50 meV left. The size correction (after Kumagai and Oba) uses a static permittivity of 20 to 44 by axis.", "Each charge's spin was chosen in PBEsol, at a k-point that splits degenerate levels, so a higher one may be the true one. Only its likeliest places were calculated, so a lower one may have been missed. Only the nearest neighbours are listed, so longer bonds may be left out. HSE06 often makes so wide a gap too narrow, by a few tenths of an eV or, in the widest, by over 2 eV, so levels may lie further from one edge or both than is given, and one just inside the true gap may be missed. The edges' error also passes into the formation energies of charged states, and of those with a shallow or localised carrier.", "The remaining notes are on the crystal's structure and ground state.", "The gap in r²SCAN is typically 20 to 30% too narrow, by our tests."], "structure": {"cell": {"a": 4.196, "c": 13.474}, "sites": [["Ba", "4e", 0, 0, 0.3527], ["Zr", "2a", 0, 0, 0], ["O", "4c", 0, 0.5, 0], ["O", "4e", 0, 0, 0.1572]], "relaxed_in": "r²SCAN", "starting_structure": "a calculated one from the Materials Project"}, "values": {"host_band_gap_eV": 4.6, "stable_charges": [0, -2], "further_charges_may_be_stable": true, "transition_levels": [{"charges": "0/-2", "above_valence_band_eV": 2.46, "below_conduction_band_eV": 2.14}], "formation_energy_with_fermi_level_at_valence_band_top_eV": {"0": 1.34, "-1": 4.1, "-2": 6.27}, "formation_energy_with_fermi_level_in_mid_gap_eV": 1.34, "growth_for_these_energies": {"favours_the_defect": "most", "chemical_potentials_from_elements_at_0_K_eV": {"O": -1.1}, "in_equilibrium_with": ["O₂ gas at 1000 K and 1 bar"]}, "opposite_growth": {"chemical_potentials_from_elements_at_0_K_eV": {"O": -5.65}, "in_equilibrium_with": ["elemental Ba", "solid Ba₃Zr₂O₇ from the Materials Project"], "adds_to_formation_energy_eV": 4.55}, "capture_of_a_carrier": {"charge_before": -1, "captures": "electron", "zero_phonon_line_eV": 2.43, "relaxation_energy_eV": 2.01, "mean_phonon_energy_meV": null, "huang_rhys_factor": null, "classical_barrier_to_nonradiative_capture_eV": null, "emission_peak_if_radiative_eV": null, "emission_width_at_300_K_eV": null}}, "ground_state": {"method": "r²SCAN", "program": "our DFT code", "energy_above_hull_meV_per_atom": 0, "magnetic_order": "none"}, "notes_on_the_results": {"notes": ["Aligned by the mean electrostatic potential, HSE06's valence-band top lies 0.74 eV below r²SCAN's, and its conduction-band bottom 0.24 eV above r²SCAN's, whose gap is 3.63 eV with the supercell's settings. Unless it is said below, a deep level stays put while those edges move, so its depth changes by that edge's shift.", "The level (0/−2) takes more than one electron at once (negative U), and there the charge −1 lies 0.29 eV higher.", "At a charge of −2, it has 4 Ba at 2.45 Å and 4 O at 2.88 Å. At a charge of 0, it has 1 O at 1.48 Å, and one O atom has moved 0.7 Å away from it.", "From its element at 0 K, whatever else that would form, it costs 1.10 eV less.", "At a charge of −1 the defect can capture an electron from the conduction-band bottom, which frees 2.43 eV. The atoms then rearrange, by 9.4 amu^½ Å in mass-weighted distance, and give 2.01 eV to phonons, so the emission peaks at 0.42 eV. Of that relaxation, 0.32 eV is the correction for the cell's size, mostly for the ions' polarisation beyond it. The motion and its forces are only those within the cell. An atom moves by 1.5 Å or more, so that distance is too long if a like site lies nearer. By the forces that set off that motion, the phonons' mean energy is 55 meV, and so the Huang–Rhys factor is 37. That makes the band 0.78 eV wide at half its height in the cold, and 0.88 eV at 300 K. The two states' parabolas cross 0.02 eV up, which is the classical barrier to capture without light. Any error in HSE06's gap passes into these energies. This capture is at the level (−1/−2), 2.17 eV above the valence-band top and 2.43 eV below the conduction-band bottom. That isn't among the levels above, since the state at a charge of −1 misses being stable by 0.29 eV where it comes nearest. In that state, with one unpaired electron and 92% of the atoms' spin on two O, it has 1 O at 2.05 Å and 1 Zr at 2.16 Å, and one O atom has moved 1.0 Å away from it. One pair of parabolas doesn't describe so long a move, so the phonons' energy, the Huang–Rhys factor and the barrier can't be trusted. By these energies so much of what the capture frees goes to phonons that it would hardly give light, so its peak and width are only for information. In our tests in GaN, this method's emission peaks were 0.15 to 0.9 eV too low.", "No run was made at a positive charge, since the search stops where PBEsol shows no level of the defect's own for more holes, so such a state isn't ruled out.", "O₂ is taken as no richer than at 1000 K and 1 bar, and all else is at 0 K. With the Fermi level less than 1.47 eV below the conduction-band bottom its energy is below zero, so it would form until it had pushed the Fermi level back."]}, "run_times": {"this_property": ["Our DFT code, r²SCAN single point (7 atoms, 72 k-points): 6 s on 4 vCPUs (AMD EPYC).", "Our DFT code, HSE06 single point with band energies (7 atoms, 75 k-points, bands at 3 k-points): 19 s on 16 vCPUs (AMD EPYC).", "Our DFT code, r²SCAN single point with band energies (7 atoms, 147 k-points, bands at 4 k-points): 6 s on 4 vCPUs (AMD EPYC).", "Our DFT code, r²SCAN DFPT Γ-point phonons, permittivity and Born charges with their ground state (7 atoms, 72 k-points, 72-point k-mesh for the density and further k-points of its own for the field's response): 48 s on 4 vCPUs (Intel Xeon Platinum 8259CL).", "pydefect, finite-size charge corrections, 8 runs: 2 to 3 s each on 4 vCPUs, summing to 19 s.", "Its runs, timed or not, include those on the perfect crystal, and any on an element, but not those behind its hull of competing phases."]}}